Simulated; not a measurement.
{"formula": "SrYb(OH)2Cl2", "space_group": "P3m1", "property": "relaxed structure and formation energy", "method": {"name": "r²SCAN", "program": "our DFT code", "known_error": "On oxides and halides in our tests, it missed measured formation enthalpies by 0.07 eV per atom and volumes by 1% on average. Its competing phases and elements may have used any of our builds. Put on one zero, their energies agreed within 0.13 meV per atom in nine of ten, but about one magnetic run in fifty ended in another state."}, "notes": ["A learned potential took the relaxation's first steps, and DFT finished it. No distortion of lower symmetry was looked for, except any that an order of spins or orbitals brings, so the crystal may be unstable against one.", "The hull is built from a list of measured and predicted phases of these elements, in the same method. Most of those were relaxed by a learned potential and then loosely by DFT, which in a few left the potential's cell as it was.", "The formation energy leaves out zero-point energy, which matters with so much hydrogen.", "A label such as O1 counts that element's sites, in the structure's order.", "Our list of phases has no other structure of this formula, so none was compared.", "r²SCAN binds trivalent Yb too weakly, by about 0.6 eV for each Yb atom beyond its usual error, and divalent YbCl₂ by 0.4, in our tests against measurement.", "With spin–orbit coupling a gap in r²SCAN is usually too narrow, so it needn't be nearer the real one than the gap without."], "caution": "Some of these results are doubtful; see the notes after them.", "values": {"formation_energy_eV_per_atom": -2.294, "energy_above_hull_meV_per_atom": 72, "cohesive_energy_eV_per_atom": 4.39, "band_gap_eV": 0.26, "gap_is_direct": false, "least_direct_gap_eV": 0.32, "density_g_per_cm3": 4.42, "volume_Å3_per_atom": 17.15, "magnetic_order": "none", "formation_energy_with_spin_orbit_eV_per_atom": -2.28, "band_gap_with_spin_orbit_eV": 0.0, "states_at_fermi_level_with_spin_orbit_per_eV_per_atom": null, "dimensions_of_bonding": 3, "is_polar": true, "nearest_neighbours_Å": {"O–H": 0.97, "Yb–O": 2.39, "Sr–O": 2.43, "H–Cl": 2.71}, "neighbours": {"Sr": "3 O at 2.43 Å and 4 Cl (3 at 3.02 and 1 at 3.16 Å)", "Yb": "3 O at 2.39 Å and 4 Cl (3 at 2.91 and 1 at 2.97 Å)", "O1": "1 H at 0.97 Å and 3 Yb at 2.39 Å", "O2": "1 H at 0.97 Å and 3 Sr at 2.43 Å", "H1 and H2": "1 O at 0.97 Å, facing 3 Cl at 2.71 to 2.75 Å (O–H···Cl 121 to 122°)", "Cl1": "3 H at 2.75 Å (bonded to other atoms), 3 Yb at 2.91 Å and 1 Sr at 3.16 Å", "Cl2": "3 H at 2.71 Å (bonded to other atoms), 1 Yb at 2.97 Å and 3 Sr at 3.02 Å"}, "lowest_mixture_of_other_formulas": [{"formula": "YbO(OH)", "space_group": "P2_1/m", "share_of_atoms": 0.5, "formation_energy_eV_per_atom": -2.592, "structure_is_from": "the Materials Project"}, {"formula": "SrCl2", "space_group": "Fm-3m", "share_of_atoms": 0.375, "formation_energy_eV_per_atom": -2.853, "structure_is_from": "the Materials Project"}, {"formula": "H2", "share_of_atoms": 0.125}], "energy_above_that_mixture_meV_per_atom": 72}, "structure": {"cell": {"a": 4.019, "c": 9.811}, "sites": [["Sr", "1a", 0, 0, 0], ["Yb", "1b", "1/3", "2/3", 0.4985], ["O", "1c", "2/3", "1/3", 0.4384], ["O", "1c", "2/3", "1/3", 0.9269], ["H", "1c", "2/3", "1/3", 0.3399], ["H", "1c", "2/3", "1/3", 0.8285], ["Cl", "1a", 0, 0, 0.6783], ["Cl", "1b", "1/3", "2/3", 0.1963]], "relaxed_in": "r²SCAN", "before_relaxation": {"source": "a calculated one from the Open Quantum Materials Database", "space_group": "P3m1", "cell": {"a": 3.92, "c": 9.95}, "sites": [["Sr", "1a", 0, 0, 0], ["Yb", "1b", "1/3", "2/3", 0.4951], ["O", "1c", "2/3", "1/3", 0.4344], ["O", "1c", "2/3", "1/3", 0.9175], ["H", "1c", "2/3", "1/3", 0.3361], ["H", "1c", "2/3", "1/3", 0.8191], ["Cl", "1a", 0, 0, 0.6693], ["Cl", "1b", "1/3", "2/3", 0.1938]]}}, "notes_on_the_results": {"notes": ["The values with spin–orbit coupling rest on a further run, with no atom moved. All the others leave it out. In our tests on six compounds, our DFT code and VASP differed by 0.01 eV per atom on average in the coupling's effect on the formation energy. The states vary steeply with energy near the Fermi level, so their average can be far from the density at that level itself.", "With a gap as narrow as this crystal's, r²SCAN can put the wrong valley lowest, as it does in Ge.", "Through its 3 O and 4 Cl, Sr shares edges with 6 Sr, and corners with 6 Yb. Through its 3 O and 4 Cl, Yb shares edges with 6 Yb, and corners with 6 Sr.", "The formation energy is relative to fcc Sr (ferromagnetic in r²SCAN, unlike the real metal; the moments lower that metal by about 8 meV per Sr atom), fcc Yb, O₂ molecules, H₂ molecules and Cl₂ molecules.", "No moments survive from a start with parallel spins.", "The band gap is indirect, from K to Γ. The least direct gap lies at Γ. r²SCAN puts ytterbium's filled 4f states too high, so the real gap may be much wider than r²SCAN's.", "With spin–orbit coupling it has no gap, as the valence and conduction bands touch."]}, "run_times": {"relaxation_and_ground_state": ["The learned potential PET-MAD, first guess at the structure, which DFT may not use (8 atoms): 13 s on 4 vCPUs (AMD EPYC).", "Our DFT code, r²SCAN single point, 6 runs (8 atoms): from 6 s (72 k-points, light settings) to 18 s (400 k-points) on 4 vCPUs (Intel Xeon), summing to 75 s.", "Our DFT code, r²SCAN relaxation (8 atoms, 144 k-points, 7 steps): 15 s on 4 vCPUs (Intel Xeon).", "Our DFT code, r²SCAN single point with band energies, 2 runs (8 atoms, 243 k-points): 12 s (bands at 12 k-points) and 27 s (bands at 111 k-points) on 4 vCPUs (Intel Xeon).", "Our DFT code, r²SCAN+SOC single point with band energies (8 atoms, 72 k-points, bands at 11 k-points): 29 s on 4 vCPUs (Intel Xeon).", "Our DFT code, r²SCAN+SOC single point with density of states (8 atoms, 144 k-points, 1,152-point k-mesh for the density of states): 20 s on 16 vCPUs (Intel Xeon).", "Together these used 17 vCPU-minutes."]}}